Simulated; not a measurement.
{"fragment": "(CH3)3CNH", "formula": "C4H10N", "face": "TaSi₂(10-12)", "about": "Part of a network of reactions for the thermal atomic layer deposition of TaSi2 on itself. The slab was cut from the crystal at rev-vdW-DF2's lattice (a = 4.800, c = 6.586 Å), and is 7.6 Å thick, with its lowest 52% of atoms held and Si outermost. In rev-vdW-DF2 it had the lowest surface energy of 24 endings of 6 low-index faces that aren't polar, each in its smallest cell, at chemical potentials midway between those of the film's equilibria with its two neighbouring solids. In rev-vdW-DF2's tests of this slab with Cl, CO and an adatom, a finer k-mesh than the energies' moved an energy of adsorption by up to 0.009 eV (0.6%), a wider cell (where the site was the same) by 0.01 eV (0.7%), and more held layers by 0.06 eV (3.8%), where the percentages are of those energies' mean size.", "method": "Plane-wave PAW DFT. rev-vdW-DF2 made the structures and vibrations, from starts that learned potentials proposed, and r²SCAN+rVV10, optB88-vdW and RPBE are single points on those structures. optB88-vdW is close kin to rev-vdW-DF2, so their agreement shows little, and RPBE has no dispersion, so it binds large fragments too weakly. A star marks what is adsorbed. Each fragment is alone in its cell on a clean face, where a film that grows is crowded and rough. Energies are electronic, with no zero-point energy unless they say so. The slab is Ta27Si60, with its lowest 45 atoms held, in a cell of 1.53 nm² by 25 Å, with a dipole correction. Its k-mesh is 2×2 shifted for structures and 3×3 shifted for energies, which are extrapolated from a Gaussian smearing of 0.2 eV. Each energy had a search for lower electronic states. rev-vdW-DF2's also tested for a magnet, and the other methods have spin only where it found one. Free molecules and solids were relaxed in rev-vdW-DF2 too, in cells and meshes of their own, and each method has one cutoff for them and the slab. Atoms count as bonded within 1.22 times the sum of their covalent radii plus 0.1 Å, and hollows of different stacking aren't told apart. Wavenumbers are with the slab held still, so by the reduced mass the stretch of a bond to one of its atoms is too low, by up to about half where that atom is much the lighter.", "search": "The learned potential PET-MAD relaxed 112 starts, which were made by docking it at random sites. It then tried 96 changes to the lowest. Another learned potential relaxed 144 more starts. DFT relaxed 3 of the proposed structures.", "known_errors": ["Against 9 binding energies of H, O and small molecules on Ru, Rh and Ir, derived from measurements, the mean absolute error was 0.33 eV (29% of the mean size) in rev-vdW-DF2, 0.49 (43%) in r²SCAN+rVV10, 0.33 (29%) in optB88-vdW and 0.29 (25%) in RPBE. In rev-vdW-DF2, all of them were too strong. RPBE's error is mostly that of NH₃ and two alkanes, which it binds too weakly or not at all. In rev-vdW-DF2, 7 differences between them of over 0.2 eV (0.61 on average) were 25% off, and 100% had the right sign. So rev-vdW-DF2 missed our pass mark (0.2 eV and 25%, with differences under 50% off and 85% right in sign). Trends between faces are barely tested. No measured case had a halogen, a precursor or a large ligand, or was on Mo or a compound.", "A random 75 early fragments were searched again, about three times as hard and from another seed. In rev-vdW-DF2 that found a state over 0.1 eV lower (3% of a mean formation energy) in 6 of them, by at most 0.8 eV. The larger ones among them had had about 50 to 65 starts on PET-MAD, where later ones have 112."], "formation_energy_eV": {"reaction": "4 CH4(g) + NH3(g) → (CH3)3CNH* + 4.5 H2(g)", "rev-vdW-DF2": 1.11, "r²SCAN+rVV10": 1.33, "optB88-vdW": 1.05, "RPBE": 2.87, "range": "1.82 eV, 114% of their mean size (0.28 eV without RPBE)", "signs": "agree"}, "in_rev-vdW-DF2": {"bonded": "N to 1 Si and 1 Ta", "bonds_to_the_slab_Å": {"N14–Si(s)": [1.82], "N14–Ta(s)": [2.31]}, "own_bonds_Å": {"C1–C5": 1.52, "C5–C6": 1.53, "C5–C10": 1.53, "C5–N14": 1.52}, "bader_charge_e": -0.72, "bader_charges_e": {"C1": 0.01, "C5": 0.31, "C6": 0.02, "C10": 0.02, "N14": -1.44}, "work_function_eV": {"clean": 4.94, "with_it": 4.32}, "d_band_centre_of_the_bonded_atoms_when_clean_eV": 0.62, "largest_move_of_a_slab_atom_Å": 0.17, "wavenumbers_cm-1": "59 63 81 178 203 223 249 276 292 360 380 460 510 583 753 804 869 903 918 932 1005 1018 1162 1167 1213 1325 1351 1351 1380 1419 1422 1426 1444 1452 1457 2927 2931 2937 2994 2997 3003 3011 3013 3019 3225", "poses_and_their_eV_above_it_on_the_structures_mesh": [["N to 1 Si and 1 Ta", 0.0], ["N to 1 Si and 1 Ta", 0.21]], "structure_Å": "C1 0.00 0.00 2.62; H2 0.93 -0.18 2.06; H3 -0.78 -0.66 2.21; H4 0.17 -0.28 3.67; C5 -0.42 1.46 2.55; C6 -1.73 1.67 3.32; H7 -2.53 1.04 2.90; H8 -2.06 2.72 3.26; H9 -1.59 1.41 4.38; C10 0.68 2.37 3.11; H11 0.86 2.13 4.16; H12 1.62 2.24 2.55; H13 0.39 3.43 3.04; N14 -0.68 1.88 1.11; H15 -1.10 2.82 1.16; Ta(s) 0.69 2.18 -0.73; Si(s) -1.72 0.92 -0.04"}, "run_times": ["a search for a fragment's poses with the learned potential PET-MAD (102 atoms): 628 s on 16 vCPUs (AMD EPYC).", "relaxations with a learned potential, and not DFT (102 atoms): 25 s on one shared H100.", "rev-vdW-DF2 relaxation of a slab, 4 runs (87 to 102 atoms): 36 to 1,122 s each on 16 vCPUs (AMD EPYC, Intel Xeon).", "rev-vdW-DF2 single point on a slab, with a search for lower electronic states, 3 runs (87 to 102 atoms): 24 to 328 s each on 16 vCPUs (AMD EPYC).", "r²SCAN+rVV10 single point on a slab, with a search for lower electronic states, 2 runs (87 to 102 atoms): 135 to 281 s each on 16 vCPUs (AMD EPYC).", "optB88-vdW single point on a slab, with a search for lower electronic states, 2 runs (87 to 102 atoms): 43 to 90 s each on 16 vCPUs (AMD EPYC).", "RPBE single point on a slab, with a search for lower electronic states, 2 runs (87 to 102 atoms): 48 to 70 s each on 16 vCPUs (AMD EPYC).", "rev-vdW-DF2 force constants of an adsorbate by finite differences in the DFT code, 3 runs (102 atoms): 594 to 1,045 s each on 16 vCPUs (AMD EPYC, Intel Xeon)."]}